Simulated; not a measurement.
{"formula": "PuRh3", "space_group": "Pm-3m", "property": "optical response and colour of a metal", "method": {"name": "r²SCAN", "program": "dft", "known_error": "In our tests on 21 metals, its reflectance near 633 nm missed the measured one by 4 percentage points in the median, but by 19 to 28 in copper, TiN and AuAl₂, and in an earlier test by 38 in VN."}, "notes": ["The spectrum is that of independent particles, without local fields or spin–orbit coupling. The free electrons' damping isn't calculated, but taken as 0.1 eV. The transitions between bands are smeared by 0.1 eV, and their lifetimes, which would smooth peaks and dips, are left out.", "A reflectance is a flat surface's at normal incidence, and the colour is that of its mirror reflection in daylight. They and ε are means over polarisations. The film is free-standing and has that mean ε, and the sunlight is AM1.5G. The sphere is far smaller than the wavelength, and a value for a range is a mean over photon energy. The dip is the lowest clear local minimum from 390 to 750 nm, and its place is only rough.", "The lowest plasmon is taken as the first energy at which ε₁ rises through zero with an ε₂ under 2, or under 5 if that zero is sharp. The strongest peak of energy loss can lie far higher. Over 8 eV ε₁ often grazes zero, so the plasmon can be many eV wide, and another zero could have counted. Its energy hasn't been tested against measurement.", "The remaining notes are on the crystal's structure and ground state.", "A partly filled 5f shell has several states in r²SCAN, and a calculation can end in one that is up to 0.1 eV per atom above the lowest, with another gap and another ranking of the magnetic orders. In our tests, r²SCAN's volumes for metals with moments on plutonium ran from 6% too small to 10% too large.", "The ground state's moments on plutonium are the spins alone, without the orbital moments that spin–orbit coupling brings. The real moments on plutonium, and their order, may be quite different, and in many such metals they vanish.", "DFT can miss strong correlation in the 5f bands of plutonium, so the real states at the Fermi level may be quite different.", "r²SCAN can give a metal moments that are too large, or that the real one lacks, and can choose the wrong order."], "caution": "Some of these results are doubtful; see the notes after them.", "values": {"unscreened_plasma_energy_of_free_electrons_eV": 5.58, "least_unscreened_plasma_energy_over_polarisations_eV": 5.3, "lowest_plasmon_eV": 11.2, "interband_onset_eV": null, "reflectance_percent": {"450 nm": 62, "550 nm": 61, "633 nm": 64, "650 nm": 64}, "permittivity_at_633_nm": {"ε1": -6.1, "ε2": 31}, "dip_in_reflectance": {"wavelength_nm": 520, "reflectance_percent": 57}, "interband_ε2": {"0.5 eV": 52, "0.75 eV": 47, "1 eV": 42, "1.25 eV": 31, "1.5 eV": 32, "2 eV": 29, "3 eV": 9.8, "5 eV": 13}, "plasmonic_quality_−ε1/ε2_at_633_nm": 0.2, "colour_CIELAB": {"L*": 82, "a*": 3, "b*": 0, "C*": 3}, "sunlight_absorbed_by_an_opaque_piece_percent": 36, "daylight_through_a_10_nm_film_percent": 17, "absorption_of_a_small_sphere_in_water_um2_per_um3": {"400 to 700 nm": 14, "700 to 1350 nm": 4.0}, "mean_interband_ε2_from_800_to_2500_nm": 40}, "structure": {"cell": {"a": 4.018}, "sites": [["Pu", "1a", 0, 0, 0], ["Rh", "3c", 0, 0.5, 0.5]], "relaxed_in": "r²SCAN", "starting_structure": "a measured one from the Crystallography Open Database"}, "ground_state": {"method": "r²SCAN", "program": "dft", "energy_above_hull_meV_per_atom": 0, "magnetic_order": "antiferromagnetic"}, "notes_on_the_results": {"notes": ["The free electrons' plasma energy is 5.58 eV (5.7 along c, 5.7 along b and 5.3 along a). The mean ε₁ first rises through zero at 1.41 eV, but with an ε₂ of 30 that is too damped to count as a plasmon. The lowest zero that is sharp, or has little loss, is the plasmon at 11.20 eV.", "Up to 8 eV, the mean ε₂ of the transitions between bands has a local peak of 20 at 3.9 eV. It is already over 1 at 0.3 eV, the lowest energy that is looked at, so no onset is given. A clear window, in which it stays under 1 just above the plasmon, is looked for only where the plasmon lies under 5 eV.", "Between 0.5 and 5 eV, a small sphere of it in water absorbs with its most prominent peak at 3.04 eV, where its cross-section for each volume is 34 μm² per μm³ and ε is −2.3 + 9.2i for the polarisation that absorbs most. The sphere's plasmon needs ε₁ near −3.5 and a small ε₂.", "From 1.59 eV to 1.70 eV, ε₁ is negative for one polarisation and positive for another. But to count as hyperbolic it has to be larger in size than ε₂ in both, and no such range is 0.05 eV wide. Within that stretch it comes nearest at 1.66 eV, where ε is −2.1 + 35i at 28° from b and 2.7 + 38i along a.", "These are the figures of the magnetic order that is given, and can change much with that order. The plasma energy and colour can be far off if the moments are false. Correlation, which makes the electrons of a narrow f band heavier, is left out, so the real plasma energies are probably lower. Its magnetic order, with its orbitals, has less symmetry than the structure, and so adds to any difference between polarisations. Domains, or warmth, would average that part out. r²SCAN misplaces the f levels of Pu, so the transitions from or to them are unreliable."]}, "run_times": {"this_property": ["r²SCAN single point with independent-particle optics (8 atoms, 1,728 k-points, 94 empty bands, spin-polarised): 29 min on 16 vCPUs (AMD EPYC)."]}}